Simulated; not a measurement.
{"formula": "K2TlNpF8", "space_group": "I-4m2", "property": "band gap", "method": {"name": "HSE06, without phonons or spin–orbit coupling", "program": "dft", "known_error": "We have no test on such magnets, and in our tests on four magnetic dioxides of actinides HSE06 missed the measured gap by 0.3 eV on average."}, "notes": ["The least direct gap is taken within one spin.", "Spin–orbit coupling, which is left out, splits a partly filled f shell, and may change this gap markedly.", "Coordinates of k are in the reciprocal axes of the conventional cell.", "The remaining notes are on the crystal's structure and ground state.", "A partly filled 5f shell has several states in r²SCAN, and a calculation can end in one that is up to 0.1 eV per atom above the lowest, with another gap and another ranking of the magnetic orders.", "The ground state's moments on neptunium are the spins alone, without the orbital moments that spin–orbit coupling brings. The real moments on neptunium, and their order, may be quite different, or they may vanish.", "r²SCAN puts the filled 5f levels of neptunium too high and the empty ones too low, so the real gap may be much wider than r²SCAN's, as it was by 1.5 to 2 eV in our tests of three dioxides.", "r²SCAN can choose the wrong magnetic order, or give one to a crystal that really has none."], "caution": "The crystal's structure or ground state is in some doubt; see the notes after the results.", "values": {"band_gap_eV": 1.88, "gap_type": "indirect", "valence_top_at": "zone-boundary point k = (0.5, 0.5, 0)", "conduction_bottom_at": "zone-boundary point k = (0, 0, 1)", "least_direct_gap_eV": 1.93, "least_direct_gap_at": "zone-boundary point k = (0.5, 0.5, 0)", "band_gap_with_spin_orbit_eV": null}, "structure": {"cell": {"a": 5.945, "c": 11.947}, "sites": [["K", "2a", 0, 0, 0], ["K", "2c", 0, 0.5, 0.25], ["Tl", "2b", 0, 0, 0.5], ["Np", "2d", 0, 0.5, 0.75], ["F", "16j", 0.2118, 0.2842, 0.8555]], "relaxed_in": "r²SCAN", "starting_structure": "a calculated one from the Alexandria database"}, "ground_state": {"method": "r²SCAN", "program": "dft", "energy_above_hull_meV_per_atom": 49, "band_gap_eV": 0.65, "band_gap_with_spin_orbit_eV": 0.59, "magnetic_order": "ferromagnetic", "kind_of_order_is_decided_in_this_method": false}, "notes_on_the_results": {"notes": ["Both edges belong to the majority spin.", "HSE06 with spin–orbit coupling isn't set up here for magnets. The change that the coupling makes in r²SCAN would leave a gap of 1.82 eV, but what it does to this partly filled shell there needn't hold in HSE06.", "The remaining notes are on the crystal's structure and ground state.", "The magnetic order is undecided, since the lowest states are too close to rank with confidence.", "The gap depends on the order: in r²SCAN and on the same k-points, another state, with opposed spins and no net moment, has a gap that is 0.13 eV wider."]}, "run_times": {"this_property": ["HSE06 single point with band energies, with its SCF unconverged, 2 runs (12 atoms, 32 k-points, bands at 2 k-points, spin-polarised): 28 to 33 s each on 16 vCPUs.", "PBEsol+U single point, 2 runs (12 atoms, 16 k-points, spin-polarised): 5 to 6 s each on 4 vCPUs (AMD EPYC).", "PBEsol+U search for the lowest filling of the orbitals (12 atoms, 16 k-points, spin-polarised, light settings): 11 s on 4 vCPUs (AMD EPYC).", "HSE06 single point with band energies (12 atoms, 32 k-points, bands at 2 k-points, spin-polarised): 57 s on 16 vCPUs (AMD EPYC).", "Together these used 33 vCPU-minutes."]}}